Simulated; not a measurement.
{"formula": "La4Au3Ga", "space_group": "Pmm2", "property": "electric field gradients and quadrupole couplings", "method": {"name": "r²SCAN", "program": "dft", "known_error": "These runs use's own PAW data, which differ from the ground state's."}, "notes": ["The gradients are for atoms at rest. Vzz is the tensor's principal value of largest size. A coupling is the size of eQVzz/h, for the isotope's tabulated quadrupole moment Q (Stone, IAEA, INDC(NDS)-0833, 2021). A site's number counts its element's sites in the structure's order.", "Spin–orbit coupling is left out, which can move the gradients at and beside Au. In our tests it moved some heavy elements' by next to nothing, and Bi's in Bi₂Se₃ by over half."], "caution": "Some of these results are doubtful; see the notes after them.", "values": {"sites": {"La1": {"Vzz_1e21_V_per_m2": -5.48, "asymmetry": 0.95, "isotope": "139La", "quadrupole_coupling_size_MHz": 27.3, "highest_NQR_line_MHz": 5.27}, "La2": {"Vzz_1e21_V_per_m2": 2.21, "asymmetry": 0.62, "isotope": "139La", "quadrupole_coupling_size_MHz": 11.0, "highest_NQR_line_MHz": 2.26}, "La3": {"Vzz_1e21_V_per_m2": 1.17, "asymmetry": 0.91, "isotope": "139La", "quadrupole_coupling_size_MHz": 5.81, "highest_NQR_line_MHz": 1.13}, "La4": {"Vzz_1e21_V_per_m2": -2.93, "asymmetry": 0.16, "isotope": "139La", "quadrupole_coupling_size_MHz": 14.6, "highest_NQR_line_MHz": 3.12}, "Au1": {"Vzz_1e21_V_per_m2": 18.3, "asymmetry": 0.22, "Vzz_axis": "along a", "isotope": "197Au", "quadrupole_coupling_size_MHz": 242, "highest_NQR_line_MHz": 122}, "Au2": {"Vzz_1e21_V_per_m2": 19.5, "asymmetry": 0.15, "Vzz_axis": "along a", "isotope": "197Au", "quadrupole_coupling_size_MHz": 257, "highest_NQR_line_MHz": 129}, "Au3": {"Vzz_1e21_V_per_m2": 23.7, "asymmetry": 0.25, "Vzz_axis": "along a", "isotope": "197Au", "quadrupole_coupling_size_MHz": 313, "highest_NQR_line_MHz": 158}, "Ga": {"Vzz_1e21_V_per_m2": 2.24, "asymmetry": 0.77, "isotope": "69Ga", "quadrupole_coupling_size_MHz": 9.28, "highest_NQR_line_MHz": 5.07}}}, "structure": {"cell": {"a": 4.097, "b": 4.716, "c": 11.55}, "sites": [["La", "1a", 0, 0, 0], ["La", "1b", 0, 0.5, 0.2723], ["La", "1c", 0.5, 0, 0.5024], ["La", "1d", 0.5, 0.5, 0.7741], ["Au", "1a", 0, 0, 0.7223], ["Au", "1b", 0, 0.5, 0.5507], ["Au", "1c", 0.5, 0, 0.2194], ["Ga", "1d", 0.5, 0.5, 0.0565]], "relaxed_in": "r²SCAN", "starting_structure": "a calculated one from the Alexandria database"}, "ground_state": {"method": "r²SCAN", "program": "dft", "energy_above_hull_meV_per_atom": 35, "magnetic_order": "none"}, "notes_on_the_results": {"notes": ["By Löwdin's projections in the DFT code, Au1's d orbitals hold 9.57 electrons, and dxy + dx²−y² − (dxz + dyz)/2 − dz² is −0.01, with z along the axis of Vzz; Au2's d orbitals hold 9.57 electrons, and dxy + dx²−y² − (dxz + dyz)/2 − dz² is −0.01, with z along the axis of Vzz; Au3's d orbitals hold 9.54 electrons, and dxy + dx²−y² − (dxz + dyz)/2 − dz² is −0.02, with z along the axis of Vzz. These counts move charge from anions to cations, so they compare only between sites with like neighbours, and to about 0.03 electron. A positive imbalance makes Vzz more positive, but uneven p orbitals, which aren't counted, often outweigh it.", "The gradient at Au1, Au2 and Au3 is less sure than the known error says. Those of linear gold(I) were 11 to 38% too small, and those of square-planar gold(III) up to 1.9 mm/s off, most of all where the measured one is near zero.", "At La1, La2, La3, La4 and Ga, a coarser mesh of k-points may change the gradient by up to a quarter, or by 0.04 × 10²¹ V/m² where it is small.", "Where the asymmetry is near 1, Vzz's sign and axis say little."]}, "run_times": {"this_property": ["r²SCAN single point with electric field gradients (8 atoms, 1,680 k-points): 1.8 min on 16 vCPUs (Intel Xeon).", "r²SCAN single point with electric field gradients on a coarser k-mesh as a check (8 atoms, 864 k-points): 3.0 min on 4 vCPUs (Intel Xeon).", "r²SCAN single point (8 atoms, 432 k-points): 74 s on 4 vCPUs (AMD EPYC).", "Together these used 46 vCPU-minutes."]}}